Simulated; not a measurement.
{"material": "amorphous Si₀.₇P₀.₃O₂.₁₅ on monolayer WSe₂", "family": "amorphous insulators on monolayer channels", "design": {"channel": "WSe2", "host": "Si", "guest": "P", "share": 0.3, "nitrogen": 0}, "what": "one cell of amorphous Si₀.₇P₀.₃O₂.₁₅", "formula": "O73P10Si24", "method": "Quenched from the melt with the learned potential PET-MAD, which also gave the vibrations, and relaxed with its cell in r²SCAN (our DFT code). The gap with vibrations is from one snapshot, so its difference from the gap at rest is noisy. A gap is at Γ. It passes over one filled level for every 20 anions, and up to as many empty ones that are spread over fewer than ten atoms. The optical permittivity is from r²SCAN in VASP.", "check_against_measurements": {"summary": "This method failed its check, against 20 barriers for holes by photoemission on MoS₂ and WS₂ of one or more layers. A change of insulator was 1.31 eV off (root mean square), where 0.5 was allowed and predicting no change gives 1.28. The values were 1.0 eV off, and the worst, one each of TiO₂ and ZnO, 2.5 eV. Three changes of channel on silica were 0.95 eV off, against 0.57. Six conduction edges by internal photoemission were from 0.4 eV too low to 1.4 eV too high. These figures are from before hydrogen was tethered to the anions in the melt. The channel's gap, which the barrier for electrons subtracts, is unchecked, as are the density, the permittivity and the bonds.", "properties": {}}, "caveats": ["By our own rule, a cell is partly crystallised if its cations' strongest Bragg peak is over half a perfect crystal's. Glassy ones have 0.15 to 0.4 of it, and some lie between.", "The hybrid's gaps of these glasses can miss those of real films by about 2 eV either way. Silica's is 9.9 eV against a measured 8.9 (Afanas'ev and Stesmans, 2000)."], "quench_ps": 13.8, "partly_crystallised": false, "density_g_cm3": 2.069, "optical_permittivity_zz": 2.014, "gap_ev": {"r2scan": 5.499, "hse06": 6.618, "dielectric_dependent_pbe0": 9.961, "dielectric_dependent_pbe0_with_vibrations": 9.612}, "cations": {"P": {"anions_around": 4.0, "median_bond_angstrom": 1.565}, "Si": {"anions_around": 4.042, "median_bond_angstrom": 1.621}}, "largest_force_left_ev_angstrom": 0.046, "structure_from_learned_potential": {"lattice_angstrom": [[12.027, 0.0, 0.0], [0.0, 12.027, 0.0], [0.0, 0.0, 12.027]], "sites_fractional": [["P", 0.7277, 0.8445, 0.8578], ["O", 0.0198, 0.7796, 0.4192], ["O", 0.5287, 0.2885, 0.7936], ["P", 0.1801, 0.9591, 0.5713], ["O", 0.6389, 0.1886, 0.9586], ["O", 0.2817, 0.0478, 0.0237], ["O", 0.588, 0.6962, 0.6514], ["O", 0.0455, 0.2853, 0.0277], ["O", 0.7751, 0.722, 0.842], ["O", 0.0713, 0.6842, 0.012], ["O", 0.7492, 0.555, 0.1358], ["O", 0.2991, 0.2074, 0.1735], ["O", 0.8116, 0.6982, 0.3054], ["O", 0.1237, 0.9737, 0.4549], ["Si", 0.9994, 0.7572, 0.1019], ["P", 0.067, 0.6822, 0.3466], ["O", 0.323, 0.3633, 0.8039], ["O", 0.2816, 0.0478, 0.5695], ["P", 0.6685, 0.6133, 0.6153], ["Si", 0.4957, 0.6031, 0.9919], ["O", 0.0731, 0.1629, 0.839], ["P", 0.8588, 0.2285, 0.7723], ["Si", 0.1421, 0.0995, 0.7472], ["O", 0.3844, 0.6165, 0.2931], ["O", 0.7189, 0.0237, 0.5679], ["O", 0.9334, 0.2924, 0.703], ["O", 0.7887, 0.509, 0.9309], ["Si", 0.7202, 0.5987, 0.8499], ["O", 0.2731, 0.2389, 0.4738], ["O", 0.2435, 0.6265, 0.1311], ["O", 0.7424, 0.4727, 0.3703], ["O", 0.5044, 0.2687, 0.1095], ["Si", 0.7768, 0.9757, 0.4562], ["Si", 0.7707, 0.0742, 0.2224], ["O", 0.0322, 0.7069, 0.2228], ["Si", 0.3752, 0.3061, 0.1293], ["O", 0.7373, 0.2767, 0.7793], ["O", 0.5206, 0.889, 0.2648], ["O", 0.7668, 0.6626, 0.5401], ["Si", 0.452, 0.5159, 0.2388], ["P", 0.7782, 0.4645, 0.0511], ["O", 0.0861, 0.4771, 0.0913], ["P", 0.0104, 0.4082, 0.0118], ["Si", 0.7347, 0.0286, 0.6997], ["Si", 0.0047, 0.1762, 0.9524], ["Si", 0.3258, 0.0365, 0.8989], ["O", 0.7578, 0.0653, 0.3575], ["Si", 0.1566, 0.5838, 0.0379], ["O", 0.8832, 0.2151, 0.9021], ["O", 0.3368, 0.8105, 0.2029], ["Si", 0.2863, 0.6907, 0.2419], ["Si", 0.0119, 0.9155, 0.4041], ["Si", 0.3189, 0.4392, 0.9158], ["O", 0.623, 0.6523, 0.3859], ["Si", 0.3996, 0.2548, 0.7766], ["O", 0.2202, 0.5309, 0.9314], ["O", 0.6123, 0.6076, 0.9258], ["O", 0.1954, 0.709, 0.3385], ["O", 0.3594, 0.0121, 0.2229], ["O", 0.895, 0.0848, 0.1785], ["O", 0.6895, 0.3744, 0.0611], ["O", 0.4067, 0.9299, 0.8882], ["O", 0.0184, 0.0705, 0.0242], ["O", 0.1389, 0.0549, 0.1908], ["O", 0.5982, 0.8295, 0.8583], ["O", 0.2286, 0.0191, 0.8099], ["O", 0.5413, 0.9102, 0.0534], ["O", 0.5065, 0.5599, 0.1209], ["O", 0.7124, 0.9609, 0.1798], ["Si", 0.2629, 0.0797, 0.153], ["O", 0.3836, 0.1537, 0.864], ["O", 0.3775, 0.4084, 0.2158], ["O", 0.6587, 0.7525, 0.1565], ["O", 0.8917, 0.4124, 0.0806], ["O", 0.8439, 0.1027, 0.733], ["O", 0.9998, 0.449, 0.8987], ["O", 0.7742, 0.9038, 0.9525], ["O", 0.4302, 0.5125, 0.9205], ["O", 0.9073, 0.9553, 0.4797], ["O", 0.0905, 0.0185, 0.6516], ["O", 0.9931, 0.9425, 0.2783], ["O", 0.6984, 0.1799, 0.1733], ["O", 0.3916, 0.2108, 0.6476], ["O", 0.0377, 0.572, 0.3852], ["O", 0.6306, 0.0881, 0.7629], ["P", 0.6371, 0.5216, 0.4038], ["Si", 0.0122, 0.0086, 0.1528], ["O", 0.3182, 0.3509, 0.0164], ["O", 0.5351, 0.4746, 0.3403], ["O", 0.1946, 0.2022, 0.6737], ["O", 0.0193, 0.8854, 0.0867], ["Si", 0.7743, 0.6868, 0.1761], ["O", 0.2121, 0.8483, 0.6046], ["Si", 0.6299, 0.208, 0.826], ["Si", 0.4947, 0.8487, 0.9447], ["Si", 0.6322, 0.2464, 0.0793], ["P", 0.283, 0.1811, 0.5787], ["O", 0.6193, 0.5145, 0.5381], ["O", 0.3588, 0.8917, 0.3989], ["O", 0.7507, 0.9001, 0.7418], ["O", 0.8688, 0.7234, 0.0905], ["P", 0.3908, 0.9021, 0.2833], ["O", 0.4453, 0.7276, 0.9803], ["O", 0.7218, 0.8534, 0.4293], ["Si", 0.7376, 0.7222, 0.4171], ["Si", 0.6102, 0.8794, 0.1632], ["O", 0.7196, 0.5507, 0.7212]]}, "structure_after_r2scan": {"lattice_angstrom": [[12.489, 0.106, 0.139], [0.106, 11.923, 0.119], [0.139, 0.119, 11.6]], "sites_fractional": [["P", 0.7179, 0.8426, 0.8552], ["O", 0.0209, 0.777, 0.4274], ["O", 0.5364, 0.2895, 0.776], ["P", 0.1706, 0.9727, 0.5822], ["O", 0.6384, 0.204, 0.9595], ["O", 0.2919, 0.0388, 0.0281], ["O", 0.5808, 0.6897, 0.6516], ["O", 0.0247, 0.2842, 0.047], ["O", 0.7642, 0.7188, 0.8441], ["O", 0.0765, 0.6761, 0.0109], ["O", 0.7427, 0.5702, 0.1319], ["O", 0.3079, 0.1965, 0.1812], ["O", 0.8101, 0.7077, 0.3001], ["O", 0.1104, 0.976, 0.4655], ["Si", 0.004, 0.7516, 0.1003], ["P", 0.066, 0.6772, 0.3545], ["O", 0.3333, 0.3563, 0.8023], ["O", 0.2699, 0.0562, 0.5576], ["P", 0.6632, 0.6107, 0.6129], ["Si", 0.49, 0.601, 0.9882], ["O", 0.087, 0.2026, 0.8435], ["P", 0.8604, 0.222, 0.7665], ["Si", 0.1489, 0.1329, 0.7476], ["O", 0.3743, 0.6038, 0.305], ["O", 0.7175, 0.032, 0.5626], ["O", 0.9342, 0.2817, 0.6907], ["O", 0.7873, 0.5078, 0.929], ["Si", 0.7138, 0.5946, 0.8492], ["O", 0.3007, 0.2475, 0.4586], ["O", 0.2402, 0.6131, 0.1358], ["O", 0.7396, 0.4721, 0.3547], ["O", 0.5135, 0.2627, 0.1305], ["Si", 0.7783, 0.9756, 0.4536], ["Si", 0.775, 0.0745, 0.2106], ["O", 0.0269, 0.699, 0.228], ["Si", 0.3854, 0.2958, 0.1422], ["O", 0.744, 0.2756, 0.7749], ["O", 0.5138, 0.8805, 0.2587], ["O", 0.7581, 0.6646, 0.537], ["Si", 0.4468, 0.5086, 0.2458], ["P", 0.7738, 0.4712, 0.0569], ["O", 0.0763, 0.4735, 0.1049], ["P", 0.9995, 0.4103, 0.0256], ["Si", 0.7352, 0.0291, 0.698], ["Si", 0.0075, 0.1834, 0.953], ["Si", 0.3342, 0.0415, 0.8973], ["O", 0.7745, 0.0661, 0.35], ["Si", 0.1546, 0.5716, 0.0432], ["O", 0.888, 0.2072, 0.8992], ["O", 0.3377, 0.7968, 0.2022], ["Si", 0.2823, 0.6797, 0.2467], ["Si", 0.008, 0.9135, 0.4117], ["Si", 0.3242, 0.4326, 0.9171], ["O", 0.6246, 0.6547, 0.3756], ["Si", 0.4126, 0.2503, 0.7738], ["O", 0.2167, 0.5086, 0.9384], ["O", 0.6061, 0.5952, 0.9241], ["O", 0.1887, 0.7061, 0.3401], ["O", 0.3465, 0.9975, 0.2405], ["O", 0.8924, 0.0657, 0.1546], ["O", 0.6851, 0.3858, 0.0715], ["O", 0.4016, 0.9267, 0.8726], ["O", 0.0341, 0.0689, 0.0132], ["O", 0.1397, 0.0539, 0.1889], ["O", 0.5938, 0.8295, 0.8484], ["O", 0.2386, 0.0548, 0.8084], ["O", 0.534, 0.919, 0.0426], ["O", 0.496, 0.5552, 0.1217], ["O", 0.6914, 0.9794, 0.1761], ["Si", 0.2637, 0.0717, 0.16], ["O", 0.4075, 0.1516, 0.8723], ["O", 0.3795, 0.3974, 0.2315], ["O", 0.6656, 0.7672, 0.144], ["O", 0.8826, 0.4216, 0.0951], ["O", 0.8424, 0.0959, 0.7312], ["O", 0.9938, 0.4507, 0.9071], ["O", 0.7562, 0.9027, 0.9537], ["O", 0.4205, 0.5202, 0.913], ["O", 0.9002, 0.944, 0.4869], ["O", 0.0912, 0.0451, 0.6633], ["O", 0.9954, 0.9467, 0.2815], ["O", 0.7165, 0.1928, 0.1714], ["O", 0.3918, 0.1969, 0.6476], ["O", 0.0414, 0.5669, 0.4007], ["O", 0.6362, 0.0888, 0.7672], ["P", 0.639, 0.5221, 0.3947], ["Si", 0.0186, 0.0048, 0.1467], ["O", 0.341, 0.3441, 0.0215], ["O", 0.5383, 0.4743, 0.3401], ["O", 0.199, 0.2259, 0.656], ["O", 0.0306, 0.8796, 0.0852], ["Si", 0.7766, 0.7001, 0.1663], ["O", 0.2017, 0.8637, 0.628], ["Si", 0.6351, 0.2134, 0.8214], ["Si", 0.4906, 0.8511, 0.9353], ["Si", 0.636, 0.2549, 0.0863], ["P", 0.2901, 0.1885, 0.5682], ["O", 0.6226, 0.5118, 0.5334], ["O", 0.3667, 0.8585, 0.4093], ["O", 0.7492, 0.897, 0.7354], ["O", 0.8769, 0.7272, 0.0832], ["P", 0.3895, 0.8832, 0.2884], ["O", 0.448, 0.7295, 0.979], ["O", 0.7156, 0.8594, 0.4254], ["Si", 0.7309, 0.7272, 0.4113], ["Si", 0.6038, 0.8886, 0.1541], ["O", 0.7173, 0.546, 0.718]]}, "run_times": ["r²SCAN and HSE06 on the channel in our DFT code, 2 runs (3 to 12 atoms): 24 to 45 s each on 16 vCPUs (AMD EPYC, Intel Xeon).", "melt, quench and vibrations of the glass with PET-MAD, 6 runs (107 atoms): 1,689 to 2,292 s each on 4 vCPUs (AMD EPYC).", "r²SCAN relaxation of the glass in our DFT code, 6 runs (107 atoms): 137 to 376 s each on 16 vCPUs (AMD EPYC).", "levels of the glass in our DFT code, once with HSE06 and twice with dielectric-dependent PBE0, 6 runs (107 atoms): 205 to 397 s each on 16 vCPUs (AMD EPYC, Intel Xeon).", "melt and quench of the film with PET-MAD, 16 runs (138 atoms): 915 to 2,946 s each on 4 vCPUs (AMD EPYC, Intel Xeon).", "relaxation of the sheet on the film with PET-MAD and D3, 16 runs (174 atoms): 350 to 771 s each on 4 vCPUs (AMD EPYC).", "r²SCAN+rVV10 relaxation of the stack in our DFT code, 16 runs (174 atoms): 78 to 376 s each on 16 vCPUs (AMD EPYC, Intel Xeon)."]}